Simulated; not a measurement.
{"formula": "InAlN2", "space_group": "I-42d", "property": "surface energy and band edges", "of": {"face": "(1 1 0)", "termination": "N, with InAl at 0.16 Å beneath it as cut"}, "method": {"name": "r²SCAN on a slab, with HSE06 for the band edges that are marked so", "program": "dft", "known_error": "In our tests on ten faces, ionisation energies were on average 0.4 eV off in HSE06 and 0.8 in r²SCAN, and up to 1.1 and 1.7 too low (MgO), and seven faces' affinities 0.3 and 0.4 eV off on average, and up to 0.9 and 1.2; the surface energy is untested."}, "notes": ["The band edges are the crystal's own, and leave out the face's states in the gap.", "The cut breaks 6.5 Al–N (1.90 Å) and 6.5 In–N (2.16 Å) bonds per nm², for the two new faces together.", "The slab is bare and stoichiometric. A learned potential (PET-OMat) chose its cut and starting positions, from which r²SCAN relaxed it, with its middle held. A reconstruction may have been missed.", "The remaining notes are on the crystal's structure and ground state.", "The gap in r²SCAN is typically 20 to 30% too narrow, by our tests."], "structure": {"cell": {"a": 4.707, "c": 9.184}, "sites": [["In", "4a", 0, 0, 0], ["Al", "4b", 0, 0, 0.5], ["N", "8d", 0.2985, 0.25, 0.125]], "relaxed_in": "r²SCAN", "starting_structure": "a calculated one from the Alexandria database", "slab": {"atoms": 48, "thickness_A": 20.0, "surface_cell": {"a": 5.67, "b": 5.67, "gamma": 108.1}}}, "values": {"surface_energy_J_per_m2": 1.99, "ionisation_energy_eV": 5.83, "electron_affinity_eV": 4.02, "ionisation_energy_hse06_eV": 6.28, "electron_affinity_hse06_eV": 3.74, "gap_at_face_eV": 1.44, "filled_surface_states_above_valence_top_eV": 0.37, "tensile_surface_stress_averaged_over_directions_N_per_m": -0.4, "outer_atoms_move_out_from_slab_middle_A": {"N": 0.0}}, "ground_state": {"method": "r²SCAN", "program": "dft", "energy_above_hull_meV_per_atom": 35, "magnetic_order": "none"}, "notes_on_the_results": {"notes": ["The remaining notes are on the crystal's structure and ground state.", "Another structure of this formula, one from the Materials Project in space group Pna2_1, lies 22 meV per atom below the crystal."]}, "run_times": {"this_property": ["The learned potential PET-OMat, first guess at the structure, which DFT may not use (8 atoms): 8 s on 4 vCPUs (AMD EPYC).", "The learned potential PET-OMat, screening and relaxations of candidate slabs, 5 runs (at most 128 atoms): from 60 s (1 face) to 8.3 min (13 faces) on 16 vCPUs, summing to 14 min.", "r²SCAN relaxation in a fixed cell, 4 runs (cell with vacuum): from 20 s (32 atoms, 9 k-points, 5 steps) to 66 s (80 atoms, 15 k-points, 5 steps) on 16 vCPUs (AMD EPYC), summing to 3.0 min.", "r²SCAN single point, 10 runs: from 7 s (8 atoms, 128 k-points) to 2.2 min (8 atoms, 2,250 k-points) on 4 vCPUs (AMD EPYC), summing to 7.0 min.", "r²SCAN single point, 12 runs (cell with vacuum): from 18 s (48 atoms, 8 k-points) to 2.9 min (48 atoms, 90 k-points) on 16 vCPUs (AMD EPYC), summing to 13 min.", "r²SCAN single point with band energies, 2 runs (cell with vacuum): 54 s (48 atoms, 16 k-points, bands at 38 k-points) and 76 s (80 atoms, 18 k-points, bands at 18 k-points) on 16 vCPUs (AMD EPYC).", "r²SCAN single point with band energies, 2 runs (8 atoms, bands at 1 k-point): 5 s (5×5×5 k-mesh) and 5 s (75 k-points) on 4 vCPUs (AMD EPYC).", "HSE06 single point (8 atoms, 5×5×5 k-mesh): 10 s on 16 vCPUs (AMD EPYC).", "HSE06 single point, 2 runs (cell with vacuum): 3.7 min (32 atoms, 9 k-points) and 28 min (48 atoms, 8 k-points) on 16 vCPUs (AMD EPYC).", "Together these used 17 vCPU-hours.", "These runs were for 6 cuts of its faces together."]}}